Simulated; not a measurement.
{"formula": "NdIr3", "space_group": "R-3m", "property": "electron–phonon coupling and superconductivity", "method": {"name": "An attempt at harmonic phonons and their coupling to the electrons by linear response in r²SCAN, without spin–orbit coupling", "program": "our DFT code", "known_error": "In our tests, several metals that have been made had an imaginary phonon in PBEsol, and of the 48 that didn't, three had one in r²SCAN."}, "notes": ["The remaining notes are on the crystal's structure and ground state.", "Nd is calculated as trivalent, with its 4f electrons held in the core, so their moment and levels are left out. Its PAW file is pslibrary's, regenerated with an added f projector that was set by agreement with VASP.", "The ground state's values with spin–orbit coupling are our DFT code's without it, plus the changes that VASP finds in r²SCAN, since our DFT code can't add it with our PAW files that hold 4f electrons in the core."], "caution": "The crystal's structure or ground state is in some doubt; see the notes after the results.", "structure": {"cell": {"a": 5.349, "c": 26.4}, "sites": [["Nd", "3a", 0, 0, 0], ["Nd", "6c", 0, 0, 0.1395], ["Ir", "3b", 0, 0, 0.5], ["Ir", "6c", 0, 0, 0.3318], ["Ir", "18h", 0.1646, 0.8354, 0.4139]], "relaxed_in": "r²SCAN", "starting_structure": "a calculated one from the Materials Project"}, "values": {"electron_phonon_coupling_lambda": null, "superconducting_temperature_without_4f_moments_K": null}, "ground_state": {"method": "r²SCAN", "program": "our DFT code", "energy_above_hull_meV_per_atom": 0, "magnetic_order_without_4f_moments": "none"}, "notes_on_the_results": {"notes": ["No value is given. In r²SCAN it has an imaginary harmonic phonon, of 2.2i meV at q = (0.2, 0.2, 0) in the reciprocal axes of the cell that is given. The crystal may distort, or be held by its atoms' own motion, or the functional may be wrong. A mode this small can also come from too few k-points. In that phonon, Ir has 87% of the atoms' mean square displacement and Nd 13%. That displacement is 69% in the plane of a and b and 31% along c. Of the mean square motion between Ir and its nearest neighbours (Ir), 4% is along the bonds and the rest across them. There were 2 runs, in which the phonons' mesh, the k-points and the Fermi surface's mesh stood for supercells of the following widths. At 15, 30 and 91 Å, a calculated phonon was imaginary, at 1.2i meV. At 18, 36 and 107 Å, a calculated phonon was imaginary, at 2.2i meV. Spin–orbit coupling is left out, which may matter with Ir.", "The remaining notes are on the crystal's structure and ground state.", "Learned potentials relaxed some other structures of this formula and put them higher, and DFT didn't calculate them, so one may still be lower."]}, "run_times": {"this_property": ["Our DFT code, r²SCAN single point, 2 runs (12 atoms): 10 s (49 k-points) and 18 s (500 k-points) on 4 vCPUs.", "Our DFT code, r²SCAN relaxation (12 atoms, 196 k-points, 3 steps): 8 s on 16 vCPUs (AMD EPYC).", "Our DFT code, r²SCAN DFPT electron–phonon coupling with its ground state, Boltzmann resistivity and Eliashberg equations, completed despite an imaginary phonon, 2 runs (12 atoms): 43 min (128 k-points, 16-point q-mesh, 3,456-point fine k- and q-mesh) and 55 min (200 k-points, 25-point q-mesh, 5,400-point fine k- and q-mesh) on 60 vCPUs (Intel Xeon).", "Together these used 97 vCPU-hours."]}}